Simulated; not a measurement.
{"formula": "CuInSe2", "space_group": "P-4m2", "property": "phonon spectrum", "method": {"name": "harmonic phonons by finite displacements in r²SCAN+rVV10", "program": "The DFT code for the forces and phonopy 4.13 for the dynamical matrices, with our own scripts for the force constants, their interpolation and the sums", "known_error": "In our tests on crystals that r²SCAN makes metals without moments, the entropy at 298 K was typically 2% from the measured one and at worst 13% too low (13 crystals), the highest optical frequency at Γ, without any longitudinal shift, typically 4% and at worst 14% (14), and the zone's boundary wasn't tested. Those tests had phonopy's usual interpolation, and not this one, which hasn't been tested against measurement. It's least sure for the softest sound waves, which it can make too stiff or too soft, and so for the displacements, above all in layers, chains or molecules."}, "notes": ["The force constants are from frozen waves at 6 distinct wavevectors, on a superlattice that is at least 8 Å across.", "The electrons are smeared by 0.15 eV, which weakens any anomaly that comes from the Fermi surface.", "On a superlattice under 10 Å across the displacements may be off by 5% or more, since it has few of the long waves on which they rest.", "The sums over the modes are given whether or not the crystal survives to each temperature, and leave out anharmonicity, thermal expansion and the electrons' part.", "The k-points can move a metal's low modes far: in our tests a denser mesh raised one by half in one metal, and made a large imaginary one real in another.", "An instability that the Fermi surface causes between the calculated wavevectors could be missed, as could a weak one to a uniform strain.", "The Debye temperature is that of a Debye spectrum with the same mean frequency, and can lie far from the usual one, which rests on the sound waves.", "The remaining notes are on the crystal's structure and ground state.", "r²SCAN+rVV10 puts Cu's and Ag's filled d levels too high, so such a compound's gap is typically 0.6 to 1.1 eV too narrow, and can close."], "caution": "Some of these results are doubtful; see the notes after them.", "structure": {"cell": {"a": 4.104, "c": 5.751}, "sites": [["Cu", "1a", 0, 0, 0], ["In", "1c", 0.5, 0.5, 0.5], ["Se", "2g", 0, 0.5, 0.2197]], "relaxed_in": "r²SCAN+rVV10", "starting_structure": "a calculated one from the Alexandria database"}, "values": {"has_imaginary_modes": false, "highest_frequency_cm-1": 236, "optical_frequencies_at_gamma_cm-1": [51, 51, 137, 181, 181, 187, 203, 203, 212], "frequencies_at_zone_boundary_cm-1": {"R": [39, 40, 42, 49, 130, 140, 185, 186, 195, 199, 205, 215], "Z": [42, 42, 51, 51, 94, 107, 176, 187, 187, 200, 200, 236], "X": [44, 47, 69, 71, 118, 133, 180, 187, 188, 199, 203, 232], "M": [48, 51, 66, 66, 153, 153, 184, 185, 195, 207, 207, 214], "A": [60, 66, 78, 78, 147, 147, 172, 181, 194, 207, 207, 227]}, "dispersion_cm-1": {"(ζ, 0, 0)": {"ζ = 0": [0, 0, 0, 51, 51, 137, 181, 181, 187, 203, 203, 212], "ζ = 1/8*": [16, 20, 43, 51, 62, 137, 182, 183, 184, 202, 202, 216], "ζ = 1/4*": [30, 39, 52, 77, 80, 137, 178, 184, 186, 201, 202, 224], "ζ = 3/8*": [39, 50, 55, 80, 106, 137, 178, 186, 188, 199, 202, 230], "ζ = 1/2": [44, 47, 69, 71, 118, 133, 180, 187, 188, 199, 203, 232]}, "(ζ, ζ, 0)": {"ζ = 0": [0, 0, 0, 51, 51, 137, 181, 181, 187, 203, 203, 212], "ζ = 1/8*": [26, 32, 56, 61, 63, 137, 181, 183, 184, 198, 208, 217], "ζ = 1/4*": [40, 53, 71, 77, 104, 139, 177, 187, 187, 198, 213, 220], "ζ = 3/8*": [46, 56, 67, 73, 138, 147, 184, 186, 188, 204, 212, 217], "ζ = 1/2": [48, 51, 66, 66, 153, 153, 184, 185, 195, 207, 207, 214]}, "(0, 0, ζ)": {"ζ = 0": [0, 0, 0, 51, 51, 137, 181, 181, 187, 203, 203, 212], "ζ = 1/8*": [14, 14, 28, 51, 51, 136, 182, 182, 183, 202, 202, 217], "ζ = 1/4*": [27, 27, 52, 52, 55, 130, 178, 184, 184, 201, 201, 226], "ζ = 3/8*": [37, 37, 52, 52, 79, 119, 176, 186, 186, 200, 200, 233], "ζ = 1/2": [42, 42, 51, 51, 94, 107, 176, 187, 187, 200, 200, 236]}}, "density_of_states": {"bin_width_cm-1": 20, "percent_of_modes": [0, 3, 18, 11, 3, 3, 9, 2, 5, 24, 14, 6]}, "mean_frequency_cm-1": 138, "mean_frequency_by_element_cm-1": {"Cu": 117, "In": 123, "Se": 156}, "debye_temperature_of_the_mean_frequency_K": 265, "widest_gap_cm-1": 19, "branch_groups": [{"branches": 6, "range_cm-1": [0, 153], "kinetic_energy_percent": {"Cu": 37, "In": 32, "Se": 31}}, {"branches": 6, "range_cm-1": [172, 236], "kinetic_energy_percent": {"Se": 69, "In": 18, "Cu": 13}}], "zero_point_energy_meV_per_atom": 25.7, "vibrational_free_energy_meV_per_atom": {"50 K": 24, "100 K": 19, "200 K": -6, "298 K": -42, "600 K": -195, "1000 K": -458}, "vibrational_entropy_J_per_K_mol_atoms": {"50 K": 6.5, "100 K": 16.0, "200 K": 30.2, "298 K": 39.6, "600 K": 56.6, "1000 K": 69.2}, "isochoric_heat_capacity_J_per_K_mol_atoms": {"50 K": 9.7, "100 K": 17.7, "200 K": 22.7, "298 K": 23.9, "600 K": 24.7, "1000 K": 24.8}, "isochoric_specific_heat_at_298_K_J_per_g_K": 0.284, "mean_on_site_force_constant_N_per_m": {"Cu": 62, "In": 136, "Se": 132}, "rms_displacement_along_one_axis_at_298_K_Å": {"Cu": 0.144, "In": 0.115, "Se": 0.111}, "rms_displacement_along_one_axis_at_0_K_Å": {"Cu": 0.055, "In": 0.042, "Se": 0.044}, "rms_displacement_by_axis_at_298_K_Å": {"Cu": {"c": 0.155, "perpendicular to c": 0.138}, "In": {"c": 0.118, "perpendicular to c": 0.113}, "Se": {"c": 0.111, "perpendicular to c": 0.111}}}, "measured": ["Measured on CuInSe2 (chalcopyrite, I-42d): Debye temperature 221.9 K.", "Measured on CuInSe2 (I-42d): Debye temperature 228 K (calorimetric, adiabatic microcalorimetry from 2 K).", "Measured on CuInSe2 (I-42d): highest zone-centre phonon 212 cm⁻¹ (unpolarised far-infrared reflectivity).", "Measured on CuInSe2 (I-42d): standard entropy 163 J/(mol K), or 40.8 J/(K·mol of atoms) (298 K, EMF).", "Measured on CuInSe2 (I-42d): standard entropy 163 J/(mol K) (298 K, EMF)."], "ground_state": {"method": "r²SCAN+rVV10", "program": "dft", "energy_above_hull_meV_per_atom": 0, "magnetic_order": "none"}, "notes_on_the_results": {"notes": ["For the interpolation, each force constant is shared among its pair's periodic images, with weights that fall as the seventh power of their distance, and the shares are then adjusted to meet Born and Huang's conditions of rotational invariance and zero stress. That leaves the modes at the superlattice's own wavevectors as they were calculated.", "The zone's boundary is listed only where a wave doubles the cell. The softest mode there has 65% of its kinetic energy on In and 35% on Se, and moves the atoms mostly perpendicular to c. In moves furthest.", "It's calculated as a metal, without LO–TO splitting, so if the real crystal has a gap, the top of each band of modes may be too low.", "The dispersion's lines are in the reciprocal axes of the conventional cell, and run from Γ up to the wave that doubles the primitive cell. A point with * is interpolated, which is least sure for the lowest branches, and can make a real mode imaginary, or an imaginary one real. On a superlattice under 10 Å across, a low mode with * can be off by half or more, as one was in our test of HfVGe."]}, "run_times": {"this_property": ["r²SCAN+rVV10 single point (4 atoms, 1,536 k-points): 26 s on 4 vCPUs (AMD EPYC).", "r²SCAN+rVV10 single point, 22 runs: from 21 s (4 atoms, 1,536 k-points) to 58 s (8 atoms, 768 k-points) on 16 vCPUs (AMD EPYC), summing to 15 min.", "phonopy, phonon spectrum and thermal properties from given force constants (4 atoms): 2 s on 4 vCPUs (AMD EPYC).", "phonopy, phonon spectrum and thermal properties from given force constants (4 atoms): 1 s on 1 vCPU (Intel Xeon).", "phonopy, phonon density of states from given force constants (4 atoms): 1 s on 1 vCPU (Intel Xeon).", "phonopy, phonon dispersion from given force constants (4 atoms): 1 s on 1 vCPU (Intel Xeon).", "Together these used 4.1 vCPU-hours."]}}